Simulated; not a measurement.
{"title": "F₂ breaking the Si–Ge back bond of (*Ge)₂SiF₂, on Si₀.₅Ge₀.₅(100)-(2×1), with one F on each dimer atom (after 1 F₂), at site 4", "sort": "cleavage of a back bond", "process": "chemical etching, by neutral molecules or atoms in a vacuum, with no ions, light or solvent", "equation": "(*Ge)₂SiF₂ + F₂(g) → (*Ge)SiF₃ + *GeF", "notation": "A star marks an atom that is bound to the rest of the solid, a dot a dangling bond, and (g) one molecule or atom in the gas.", "surface": "Si₀.₅Ge₀.₅(100)-(2×1), with one F on each dimer atom. It was made from the H-ended face, with F in place of each H. The surface had already been through (*Ge)₂(*GeF)SiF + F₂(g) → (*Ge)₂SiF₂ + *GeF₂. Each earlier step gave the lowest such product that a search found, whatever its barrier.", "molecules": ["F₂, fluorine"], "series": [{"series": "A molecule breaks one of a surface atom's bonds (the proton's relay: none; the surface: Si₀.₅Ge₀.₅(100)-(2×1), with one F on each dimer atom; the site: 4; the bond: to *Ge (a back bond); the atom's end groups: F₂; the atom's bonds to the solid: 2; the earlier steps: 1 × F₂)", "what_changes": "the etchant", "here": "F₂"}, {"series": "A molecule breaks one of a surface atom's bonds (the etchant: F₂; the proton's relay: none; the atom's end groups: F₂; the atom's bonds to the solid: 2; the earlier steps: 1 × F₂; the kind of bond: one to the solid)", "what_changes": "the surface and its site, and where an atom has unlike bonds the one that breaks", "here": "Si₀.₅Ge₀.₅(100)-(2×1), with one F on each dimer atom; site 4; (*Ge)₂SiF₂; bond to *Ge (a back bond)"}, {"series": "A molecule breaks one of a surface atom's bonds (the etchant: F₂; the proton's relay: none; the surface: Si₀.₅Ge₀.₅(100)-(2×1), with one F on each dimer atom; the site: 4; the atom's end groups at first: F; the kind of bond: one to the solid; the earlier steps' gas: F₂)", "what_changes": "the number of earlier steps on that atom, and where an atom has unlike bonds the one that breaks", "here": "1, (*Ge)₂SiF₂, bond to *Ge (a back bond)"}, {"series": "A molecule breaks one of a surface atom's bonds (the etchant: X₂; the proton's relay: none; the surface: Si₀.₅Ge₀.₅(100)-(2×1), with one X on each dimer atom; the site: atom 53, (*Ge)₂SiX₂; the bond: to *Ge (a back bond); the atom's end groups: X₂; the atom's bonds to the solid: 2; the earlier steps: 1 × X₂)", "what_changes": "the halogen X", "here": "F"}], "method": {"slab": "The slab was cut from the bulk crystal, with 7 atomic layers and an H-capped back. The lowest 2 layers and their H are held. For this record DFT relaxed all but the 32 held atoms of the slab's 82 (Ge₂₈Si₂₈H₁₆F₁₀), in a periodic cell of 11.07 by 11.07 Å at 90° (1.22 nm²) that is 25 Å high.", "dft": "Plane-wave PAW DFT, with a cutoff of 570 eV (around which the plane waves fade out), a 2×2 mesh of k-points shifted from Γ by 0.5 and 0.5 of a step, Gaussian smearing of 0.01 eV and a dipole correction. Each gas is one molecule in a box, at the same cutoff. Structures were converged on r²SCAN+rVV10's own forces, to 0.03 eV/Å unless a doubt says otherwise, by our optimiser, in which a learned potential only chooses the next point. Each energy is then a single point with a search for lower electronic states, magnetic ones included. The values in HSE06-D3(BJ), rev-vdW-DF2, RPBE and ωB97M-V are such single points on r²SCAN+rVV10's structures, and not those methods' own minima or saddles. RPBE has no dispersion term, so can put a state that dispersion binds, as it does a large adsorbed molecule, far too high.", "search": "Paths were searched with the potential PET-MAD (PET-MAD-S 1.6, learned from r²SCAN without spin), with D3(BJ) added. From 2 choices of reacting atoms it relaxed 80 poses with the bonds half made, tried to climb from 4 of them to saddles, and drove the bonds from 26 other starts, and found 2 paths, repeats included. One of the lowest paths was then tried in DFT. A path, or another reaction altogether, may exist. Beside those counts, a second search from 23 new starts, with another learned potential, offered DFT no further path. Paths that begin after some other reaction were refused. That was so for 20 of the first search's tries, so another reaction may come first. Products with no other broken bond were also sought from every side of the bond. In a further try DFT led the etchant to the bond along 1 open line, which PET-MAD had helped to choose. On a line, one of the etchant's atoms was held near points 0.2 Å apart while the rest relaxed roughly, and was then let go. Saddles were sought freely from the humps of any line that ended as asked. Of 1 start, none gave the step's new bonds with no other change, and 1 took the etchant to another atom or bond. The adsorbed complex was relaxed from a minimum that this try or an earlier search had met.", "zero_point_terms": "They are harmonic, from the vibrations of 11 atoms at and around the reacting bonds, with all the others held.", "warnings": "The optimiser's points go through the program's interface for dynamics, which can warn of a trajectory's energy whenever the search jumps to an unrelated structure. A real change of electronic state at a given structure shows against its single point, and is then listed as a doubt."}, "known_errors": ["Where 17 saddles from the same search were set against experiments, mostly for small molecules on silicon and metals, r²SCAN+rVV10's energy from the gas was off by 0.38 eV on average (70% of their mean size), and too low in 16. Against seven measured activation energies of eliminations from silanes, halodisilanes and germanes in the gas, r²SCAN+rVV10 with zero-point terms was off by 0.18 eV on average (8%), and missed our mark on the changes between like reactions (0.28 eV off, or about 100% of their mean size). On those molecules ωB97M-V (7%) and CCSD(T) (5%) met our marks. The highest step of one atom's removal didn't predict the measured activation energies of eight whole etches of Si and SiO₂, and missed our mark. Three of those, all by halogens or their atoms, had a stage for which no path to a stable product was found, and the other five were off by 0.8 eV on average (about 80%).", "In a random 44 steps with a whole barrier, a harder search from another seed moved that by a mean 0.04 eV (3%), and lowered no highest saddle by over 0.05 eV, but in two it found only a barrier 0.3 or 0.5 eV (5 or 48%) higher. Of eight with a partial or stray path, it lowered one by 1.05 eV (75% of those barriers' mean). Of 11 with no barrier, it gave a saddle in one. ", "Energies are electronic ones, extrapolated to no smearing, with no zero-point, thermal or entropy terms and no spin–orbit coupling. They hold for this slab and coverage, and the slab's size wasn't varied for this case.", "A surface that earlier steps prepared may not be in its lowest form. "], "doubts": ["In this step both of the molecule's halves form new bonds. A step in which one atom is taken and the rest escapes as a radical wasn't searched, and may be easier.", "The alloy is one random arrangement, with each layer half Ge and every dimer Si–Ge, whereas Ge gathers at a real face."], "reacting_bonds": {"mechanism_searched": "The reacting Si atom gains F, and the Ge atom from which it parts gains F.", "where_the_product's_search_began": "directly", "bonds_to_form": ["Si53–F83", "Ge45–F84"], "bonds_to_break": ["F83–F84", "Si53–Ge45"]}, "outcome": "No path for this step was found, so the barrier is unknown. The search ended thus: “The path has a hump, at which no saddle was found.” The product is the lowest that a separate search with the potential found, relaxed by DFT. That was the first search's, and a lower one was then found.", "values": [{"quantity": "barrier", "definition": "No path was found.", "eV": null}, {"quantity": "adsorption energy", "definition": "The energy of the adsorbed complex less that of the reactants apart. It's negative where the gas binds, before it reacts. Only places near the reacting sites were searched.", "eV": {"r²SCAN+rVV10": -0.23, "HSE06-D3(BJ)": -0.04, "rev-vdW-DF2": -0.14, "RPBE": 0.18}, "agreement": "The slab's 3 methods with dispersion agree on the sign, and span 0.19 eV, or 83% of r²SCAN+rVV10's value. RPBE, without dispersion, has the opposite sign to r²SCAN+rVV10.", "zero_point_term_to_add_eV": {"r²SCAN+rVV10": 0.03}}, {"quantity": "reaction energy", "definition": "The energy of the surface after the step less that of the reactants apart. It's negative where the step releases energy.", "eV": {"r²SCAN+rVV10": -7.06, "HSE06-D3(BJ)": -6.71, "rev-vdW-DF2": -6.62, "RPBE": -5.87, "ωB97M-V": -7.15}, "agreement": "The slab's 4 methods with dispersion agree on the sign, and span 0.53 eV, or 8% of r²SCAN+rVV10's value. RPBE, without dispersion, has the same sign as r²SCAN+rVV10.", "zero_point_term_to_add_eV": {"r²SCAN+rVV10": 0.07}}, {"quantity": "reaction energy to the lowest product found", "definition": "The same equation's energy, to the lowest product of a separate search over sites and conformers, which a learned potential proposed and DFT relaxed. No path to that product was calculated. This case's series take this value. Its route or site: directly. In it Ge46 is bonded to F84, Ge38, Ge54 and Ge33; Si53 is bonded to F83, F81, F77 and Ge45; F83 is bonded to Si53; F84 is bonded to Ge46.", "eV": {"r²SCAN+rVV10": -7.24, "HSE06-D3(BJ)": -6.89, "rev-vdW-DF2": -6.79, "RPBE": -6.13, "ωB97M-V": -7.28}, "agreement": "The slab's 4 methods with dispersion agree on the sign, and span 0.49 eV, or 7% of r²SCAN+rVV10's value. RPBE, without dispersion, has the same sign as r²SCAN+rVV10."}], "states": {"about": "All of these are r²SCAN+rVV10's, unless a key names another method. An atom's number is its place in the cell, and a bonded neighbour is any atom within about 1.3 times the sum of the covalent radii, which at a saddle can be a mere contact. Energies count from the surface before the step, with any arriving gas far away. Bader's charges are left out where their basins were doubtful, and on a slab with covalent bonds between like atoms, where their signs can mislead. Löwdin's are on another scale, and are too positive by the electrons that their orbitals miss, as their mean shows. A slab's gap and edges are those of the whole thin slab at its k-points, surface states and underside included, so they aren't the material's own. Those points omit Γ, so they can overstate even the slab's gap, and serve only to compare states. Where a molecule has no bound empty level, its LUMO is a state of its box. The dipole is the whole cell's, and is positive where its positive end is on top.", "in_order": [{"state": "the surface before the step", "is": "a minimum", "lengths_Å": {"Si53–Ge45": 2.37}, "bonded_neighbours_Å": {"Ge45": "Si53 2.37, Si37 2.40, Si40 2.41, Ge52 2.45", "Si53": "F81 1.58, F77 1.59, Ge46 2.37, Ge45 2.37"}, "loewdin_charges_e": {"Ge45": -0.18, "Si53": 1.31, "mean of all atoms": 0.04}, "gap_eV": {"r²SCAN+rVV10": 1.4, "HSE06-D3(BJ)": 1.83}, "band_edges_from_the_vacuum_eV": {"r²SCAN+rVV10": {"highest_filled": -7.02, "lowest_empty": -5.62}, "HSE06-D3(BJ)": {"highest_filled": -7.37, "lowest_empty": -5.55}}, "dipole_e_Å": -1.41}, {"state": "the arriving gas", "is": "a molecule of F₂", "lengths_Å": {"F83–F84": 1.4}, "bonded_neighbours_Å": {"F83": "F84 1.40", "F84": "F83 1.40"}, "loewdin_charges_e": {"F83": 0.02, "F84": 0.02, "mean of all atoms": 0.02}, "homo_lumo_gap_eV": {"r²SCAN+rVV10": 4.73, "HSE06-D3(BJ)": 7.19}}, {"state": "the adsorbed complex", "is": "a minimum off the path, the lowest that was found with the gas whole, which may lie at another site", "energy_eV": -0.23, "lengths_Å": {"F83–F84": 1.41, "F83–F78": 2.42, "F84–F80": 2.54}, "bonded_neighbours_Å": {"F78": "Ge54 1.75", "F80": "Ge56 1.74", "F83": "F84 1.41", "F84": "F83 1.41"}, "loewdin_charges_e": {"F78": -0.45, "F80": -0.45, "F83": 0.0, "F84": 0.01, "mean of all atoms": 0.04}, "gap_eV": {"r²SCAN+rVV10": 1.18, "HSE06-D3(BJ)": 1.83}, "dipole_e_Å": -1.4}, {"state": "the surface after the step", "is": "a minimum", "energy_eV": -7.06, "lengths_Å": {"Si53–F83": 1.61, "Ge45–F84": 1.86, "F83–F84": 2.37, "Si53–Ge45": 3.5}, "bonded_neighbours_Å": {"Ge45": "F84 1.86, Si40 2.39, Si37 2.43, Ge52 2.45", "Si53": "F77 1.57, F81 1.61, F83 1.61, F84 2.08, Ge46 2.37", "F83": "Si53 1.61", "F84": "Ge45 1.86, Si53 2.08"}, "loewdin_charges_e": {"Ge45": 0.42, "Si53": 1.72, "F83": -0.47, "F84": -0.45, "mean of all atoms": 0.04}, "gap_eV": {"r²SCAN+rVV10": 1.57, "HSE06-D3(BJ)": 2.0}, "band_edges_from_the_vacuum_eV": {"r²SCAN+rVV10": {"highest_filled": -7.24, "lowest_empty": -5.67}, "HSE06-D3(BJ)": {"highest_filled": -7.6, "lowest_empty": -5.6}}, "dipole_e_Å": -1.5, "other_bonds_since_the_reactants": "Si53–F84 formed"}]}, "structures": {"about": "Positions in Å of the reacting groups and the atoms that hold them, with the vacuum along +z. The minima and saddles are r²SCAN+rVV10's. The slab is periodic in its plane, so two bonded atoms may be printed a cell apart.", "the surface before the step": "Si37 8.32 5.56 12.41; Si40 11.09 2.74 12.52; Ge45 9.66 4.17 13.83; Ge46 12.40 6.96 13.93; Ge52 7.77 3.32 15.13; Si53 11.14 5.41 15.20; F77 12.19 4.37 15.79; F81 10.39 6.07 16.42", "the surface after the step": "Si37 8.35 5.60 12.44; Si40 11.11 2.65 12.43; Ge45 9.61 3.97 13.72; Ge46 12.41 7.00 13.98; Ge52 7.74 3.31 15.16; Si53 11.09 6.33 15.84; F77 11.68 5.44 16.98; F81 11.04 7.80 16.51; F83 9.50 6.15 15.65; F84 11.02 4.55 14.79"}, "run_times": ["r²SCAN+rVV10 relaxation, with the learned potential PET-MAD choosing the steps, 13 runs (80 to 84 atoms): 41 to 479 s each on 16 vCPUs (AMD EPYC, AMD EPYC 9755, Intel Xeon).", "r²SCAN+rVV10 single point, with a search for lower electronic states, 16 runs (80 to 84 atoms): 64 to 469 s each on 16 vCPUs (AMD EPYC, AMD EPYC 9755, Intel Xeon, Intel Xeon 6975P-C).", "search for the lowest product with the learned potential PET-MAD and D3(BJ), 2 runs (82 to 84 atoms): 188 to 265 s each on 16 vCPUs (AMD EPYC, Intel Xeon).", "r²SCAN+rVV10 relaxation of a molecule in the DFT code, with the learned potential PET-MAD choosing the steps (2 atoms): 16 s on 8 vCPUs (AMD EPYC).", "r²SCAN+rVV10 single point of a molecule in the DFT code, with a search for lower electronic states (2 atoms): 18 s on 8 vCPUs (AMD EPYC).", "relaxations with the learned potential PET-MAD and D3(BJ) (82 atoms): 224 s on 8 vCPUs (AMD EPYC).", "search for the step's paths with the learned potential PET-MAD and D3(BJ), 2 runs (84 atoms): 1,434 to 2,464 s each on 16 vCPUs (AMD EPYC, Intel Xeon).", "starts for a second search with the learned potential PET-MAD and D3(BJ), 2 runs (84 atoms): 151 to 254 s each on 8 vCPUs (AMD EPYC).", "searches for saddles and their ends with a learned potential, and not DFT, 2 runs (84 atoms): 93 to 191 s each on one shared H100.", "r²SCAN+rVV10 search for saddles and their ends in the DFT code, with the learned potential PET-MAD choosing the steps, 2 runs (84 atoms): 2,216 to 4,281 s each on 16 vCPUs (AMD EPYC, Intel Xeon).", "rev-vdW-DF2 single point of a molecule in the DFT code, with a search for lower electronic states (2 atoms): 8 s on 8 vCPUs (AMD EPYC).", "RPBE single point of a molecule in the DFT code, with a search for lower electronic states (2 atoms): 5 s on 8 vCPUs (AMD EPYC).", "HSE06-D3(BJ) single point of a molecule in the DFT code, with a search for lower electronic states (2 atoms): 14 s on 8 vCPUs (AMD EPYC).", "ωB97M-V single point of a molecule in the DFT code, with a search for lower electronic states (2 atoms): 33 s on 8 vCPUs (AMD EPYC).", "rev-vdW-DF2 single point, with a search for lower electronic states, 6 runs (82 to 84 atoms): 63 to 200 s each on 16 vCPUs (AMD EPYC, Intel Xeon).", "RPBE single point, with a search for lower electronic states, 6 runs (82 to 84 atoms): 48 to 112 s each on 16 vCPUs (AMD EPYC, Intel Xeon).", "HSE06-D3(BJ) single point, with a search for lower electronic states, 3 runs (82 to 84 atoms): 1,174 to 2,040 s each on 16 vCPUs (Intel Xeon, Intel Xeon Platinum 8488C).", "ωB97M-V single point, with a search for lower electronic states, 2 runs (82 to 84 atoms): 4,751 to 5,113 s each on 16 vCPUs (AMD EPYC 9755).", "r²SCAN+rVV10 force constants by finite differences in the DFT code, 8 runs (82 to 84 atoms): 698 to 1,755 s each on 16 vCPUs (AMD EPYC 9755, Intel Xeon 6975P-C).", "r²SCAN+rVV10 force constants by finite differences in the DFT code (2 atoms): 20 s on 8 vCPUs (AMD EPYC).", "HSE06-D3(BJ) single point, with a search for lower electronic states, 3 runs (82 to 84 atoms): 20 to 31 s each on one H100.", "rev-vdW-DF2 single points on 3 structures in the DFT code, with a search for lower electronic states (84 atoms): 630 s on 16 vCPUs (Intel Xeon).", "RPBE single points on 3 structures in the DFT code, with a search for lower electronic states (84 atoms): 498 s on 16 vCPUs (Intel Xeon).", "HSE06-D3(BJ) single points on 3 structures in the DFT code, with a search for lower electronic states (84 atoms): 61 s on one H100.", "search for open lines to the bond with the learned potential PET-MAD and D3(BJ) (84 atoms): 447 s on 16 vCPUs (Intel Xeon).", "r²SCAN+rVV10 search for a direct attack in the DFT code, with the learned potential PET-MAD choosing the steps (84 atoms): 717 s on 16 vCPUs (AMD EPYC).", "search for an intact product with the learned potential PET-MAD and D3(BJ) (84 atoms): 369 s on 16 vCPUs (AMD EPYC).", "ωB97M-V single point, with a search for lower electronic states (84 atoms): 70 s on one H100."]}